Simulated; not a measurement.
{"formula": "YP", "space_group": "Fm-3m", "property": "surface energy and work function", "of": {"face": "(1 1 0)", "termination": "YP, with YP at 2.01 Å beneath it as cut"}, "method": {"name": "r²SCAN on a slab", "program": "dft", "known_error": "In our r²SCAN tests, work functions were 0.2 eV too low on average and up to 0.7 (37 faces of 16 crystals), and five elements' mean surface energies within 21% of measurement; compounds' are untested."}, "notes": ["The surface stress is rough: in our test on one face of a metal, it went from 0.8 to 1.9 N/m with the mesh and the thickness.", "The cut breaks 17.5 Y–P (2.84 Å) bonds per nm², for the two new faces together.", "The slab is bare and stoichiometric. A learned potential (PET-OMat) chose its cut and starting positions, from which r²SCAN relaxed it. A reconstruction may have been missed, and no other thickness was tried."], "structure": {"cell": {"a": 5.683}, "sites": [["Y", "4a", 0, 0, 0], ["P", "4b", 0.5, 0.5, 0.5]], "relaxed_in": "r²SCAN", "starting_structure": "a measured one from the Crystallography Open Database", "slab": {"atoms": 16, "thickness_A": 16.1, "surface_cell": {"a": 4.02, "b": 5.68, "gamma": 90.0}}}, "values": {"surface_energy_J_per_m2": 1.61, "work_function_eV": 3.82, "tensile_surface_stress_averaged_over_directions_N_per_m": 0.9, "outer_atoms_move_out_from_slab_middle_A": {"Y": -0.2, "P": 0.03}}, "ground_state": {"method": "r²SCAN", "program": "dft", "energy_above_hull_meV_per_atom": 0, "magnetic_order": "none"}, "notes_on_the_results": {"notes": ["Another cut of this face gives 1.27 J/m²."]}, "run_times": {"this_property": ["The learned potential PET-OMat, first guess at the structure, which DFT may not use (2 atoms): 9 s on 4 vCPUs (AMD EPYC).", "The learned potential PET-OMat, screening and relaxations of candidate slabs, 3 runs (at most 112 atoms): from 20 s (1 face) to 33 s (7 faces) on 16 vCPUs, summing to 77 s.", "r²SCAN relaxation in a fixed cell, 5 runs (cell with vacuum): from 7 s (12 atoms, 81 k-points, 4 steps) to 25 s (32 atoms, 35 k-points, 4 steps) on 16 vCPUs (AMD EPYC), summing to 87 s.", "r²SCAN single point, 5 runs: from 20 s (2 atoms, 4,508 k-points) to 44 s (4 atoms, 2,240 k-points) on 4 vCPUs (AMD EPYC), summing to 2.8 min.", "r²SCAN single point, 4 runs (cell with vacuum): from 17 s (20 atoms, 112 k-points) to 36 s (32 atoms, 70 k-points) on 16 vCPUs (AMD EPYC), summing to 90 s.", "r²SCAN single point with band energies (32 atoms, 70 k-points, bands at 22 k-points, cell with vacuum): 33 s on 16 vCPUs (AMD EPYC).", "Together these used 88 vCPU-minutes.", "These runs were for 5 cuts of its faces together."]}}